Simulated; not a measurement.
{"title": "Next cycle's ligand exchange, on α-cristobalite SiO₂(101) with 4.9 single silanols per nm²: first YCp₃ binds at O–H and loses Cp as CpH; then H₂O replaces the grafted group's Cp with OH, releasing CpH (twice); and in this step SiMe₃(NMe₂) binds at the grafted group's O–H and loses NMe₂ as HNMe₂", "sort": "next cycle's ligand exchange", "process": "Steps of this sort occur in an inhibitor's adsorption for area-selective deposition. These molecules and this surface are one of many combinations that were calculated for comparison, and need not be a working process.", "equation": "Y–O–H* + SiMe₃(NMe₂) → Y–O–SiMe₃* + HNMe₂", "notation": "A star marks what is bound to the surface. The atoms before a grafted atom count the surface's hydrogens that its ligands have taken, and it may be bonded to more. Cp is cyclopentadienyl, Me is methyl and NMe₂ is dimethylamido.", "surface": "α-cristobalite SiO₂(101) with 4.9 single silanols per nm², carrying the product of O–H* + YCp₃ → O–Y(C₅H₅)₂* + CpH, and then of O–Y(C₅H₅)₂* + H₂O → O–Y(C₅H₅)(OH)* + CpH, and then of O–Y(C₅H₅)(OH)* + H₂O → O–Y(OH)₂* + CpH. As first prepared, its Y atom was bonded to three O and one OH of the face's own", "molecules": ["YCp₃, tris(cyclopentadienyl)yttrium", "H₂O, water", "SiMe₃(NMe₂), (dimethylamino)trimethylsilane (DMATMS)", "HNMe₂, dimethylamine"], "series": [{"series": "on α-cristobalite SiO₂(101) with 4.9 single silanols per nm²: first YCp₃ binds at O–H and loses Cp as CpH; then H₂O replaces the grafted group's Cp with OH, releasing CpH (twice); and in this step a precursor of Si binds at the grafted group's O–H and loses NMe₂ as HNMe₂", "what_changes": "the rest of the precursor", "here": "SiMe₃(NMe₂)"}, {"series": "on α-cristobalite SiO₂(101) with 4.9 single silanols per nm², at a grafted M–OH: SiMe₃(NMe₂) binds at O–H and loses NMe₂ as HNMe₂", "what_changes": "the hydroxide or amide that is grafted beneath", "here": "Y(OH)₂"}], "method": {"slab": "The slab was cut from the bulk crystal, with two sheets of tetrahedra. Its lowest layers are held at the bulk's places, and their cut bonds are capped with H. Its top was annealed with the learned potential PET-MAD-S 1.6, and r²SCAN+rVV10 then chose among several forms. The cell has r²SCAN+rVV10's own lattice constants. For this record DFT relaxed all but the 40 held atoms of the slab's 116 (YSi₃₂H₁₇O₆₆), in a periodic cell of 12.86 by 12.86 Å at 99° (1.63 nm²) that is 27.5 Å high. Any DFT that went into making the slab beforehand, as for its lattice constants, was done in our DFT code, another plane-wave PAW code.", "dft": "Plane-wave PAW DFT in VASP 6.6.1, with a cutoff of 500 eV, the Γ point alone, Gaussian smearing of 0.01 eV and a dipole correction. Each gas is one molecule in a box, at the same cutoff. The PAW datasets are VASP's C_GW_new, H_GW, N_GW_new, O_GW_new, Si and Y_sv, whose projectors are applied in real space on slabs. Structures were converged on r²SCAN+rVV10's own forces, to 0.03 eV/Å unless a doubt says otherwise, by our optimiser, in which a learned potential only chooses the next point. Each energy is then a single point from a fresh start, with its total moment held at a whole number. Where a closed shell on a slab had orbitals that polarise easily, or a narrow gap, a start with opposed moments was tried too, and a triplet if that won, if the gap was narrow or, in r²SCAN+rVV10, if one atom had filled and empty levels close together. A molecule with a small gap was tried at other total moments. Other methods began from r²SCAN+rVV10's moments, and on a slab kept an open shell's total. The lowest state is given, and that search can miss a lower one. The values in HSE06-D3(BJ), rev-vdW-DF2 and RPBE are such single points on r²SCAN+rVV10's structures, and not those methods' own minima or saddles. RPBE has no dispersion term, so can put a state that dispersion binds, as it does a large adsorbed molecule, far too high. Short launches in RPBE start each run, seed its spins, and print the charges of r²SCAN+rVV10's orbitals, which they then hold still. Their energies and forces, of which VASP can warn, aren't used.", "search": "Paths were searched with the potential PET-MAD (PET-MAD-S 1.6, learned from r²SCAN without spin), with D3(BJ) added. From 2 choices of reacting atoms it relaxed 224 poses with the bonds half made, tried to climb from 32 of them to saddles, and drove the bonds from 20 other starts, and found 33 paths, repeats included. The choices were of these sorts: at an OH bonded to one Y, with that group's own hydrogen; at an OH bonded to one Y, whose proton is passed on by an OH bonded to one Si and one Y. A second learned potential made 167 further searches for saddles and relaxed 200 poses of the adsorbed gas. The path that is given began as the second potential's proposal. 8 of the lowest paths were then tried in DFT. The record gives one that runs downhill from the gas if there is one, and otherwise the lowest, preferring those without side reactions. Each saddle has a negative curvature in DFT, and was followed down on both sides. A lower path, or another reaction altogether, may exist. Any barrier between the gas and the path's start wasn't searched for in DFT.", "clusters": "A value “on a cluster” is the slab's in HSE06-D3(BJ), plus the named method's less HSE06-D3(BJ)'s on C5H26NO6Si3Y, which is cut from each structure around the reacting atoms, with H on its 7 cut bonds. A gas is its own cluster. Those runs are PySCF's, all-electron and scalar-relativistic (X2C), with density fitting and no counterpoise correction. The functionals are in x2c-TZVPPall with added diffuse functions, and the VV10 and rVV10 terms are evaluated on densities that were converged without them. Whatever the cluster leaves out, such as most of a molecule's binding by dispersion, stays the hybrid's. As a test of the cut, the change from r²SCAN+rVV10 to HSE06-D3(BJ) in the barrier differs by 0.02 eV between cluster and slab, or 1% of that value. In six other cases, ωB97M-V's values on a cluster lay a mean 0.07 eV (6%) from its values on the whole slab in our DFT code, mostly binding more, and 0.19 eV (25%) for one adsorption.", "zero_point_terms": "They are harmonic, from the vibrations of 10 atoms at and around the reacting bonds, with all the others held. Each is for r²SCAN+rVV10's own states, and needn't suit a method whose value is between others. None is given for a value whose free molecule isn't wholly among those atoms. DFT's are from central differences of 0.03 Å, which soften the turning of an X–H, so that a free H₂'s or HF's reads up to about 200i cm⁻¹. "}, "known_errors": ["This sort of step missed our check against measurements. Against 4 measured apparent activation energies, of silanes with silica's OH and of water with Al–CH₃, with zero-point terms added, r²SCAN+rVV10 was off by 0.27 eV on average (31% of their mean size), and too low in 2. On the same structures the error was 0.26 eV (30%) in HSE06-D3(BJ), 0.28 eV (33%) in rev-vdW-DF2, 0.48 eV (56%) in RPBE. Of 5 differences over 0.3 eV between those cases, r²SCAN+rVV10 had the right sign in 3, and was off by 0.45 eV (55%) on average. One reference was measured in supercritical CO₂, and one is our slope through two measured rates. No barrier of a metal precursor, or on a nitride, was checked. As a rough test of energies, one molecule's ligand exchanges in r²SCAN+rVV10 released this share of a whole cycle's measured heat, which includes the film's condensation: 72% for Al₂O₃. These checks, and any counts of repeated searches, are from calculations in our DFT code, another code. On our DFT code's structures for 81 cases, VASP's barriers and energies differed from that code's by a mean 0.016 eV in r²SCAN+rVV10 (1.4% of their mean size), by 0.009 eV or less in HSE06-D3(BJ) and RPBE (under 1%), and by 0.031 eV in rev-vdW-DF2 (3%). In the 38 quickest of 64 cases that were repeated whole, r²SCAN+rVV10's values differed by a median 0.013 eV (1%). But three of those searches ended with another path or site, and had values up to fourfold, or 1.5 eV, apart.", "In 97 random steps of this kind, searched with one potential, a second search with twice the tries found a path more than 0.1 eV lower, or one with no barrier, in 16, where barriers averaged 0.9 eV. Three slower ones hadn't ended, and neither search can find a mechanism that wasn't among its routes.", "In our DFT code, a finer k-mesh moved barriers and reaction energies by under 0.01 eV on average (under 1%), and by 0.17 eV at most.", "Energies are electronic ones, extrapolated to no smearing, with no zero-point, thermal or entropy terms and no spin–orbit coupling. They hold for this slab and coverage, and the slab's size wasn't varied for this case."], "doubts": ["Some of these results are doubtful; see the notes after them."], "reacting_bonds": {"site_and_mechanism": "at an OH bonded to one Y, with that group's own hydrogen", "bonds_to_form": ["H116–N131", "Si117–O114"], "bonds_to_break": ["O114–H116"], "bonds_free_to_break_or_stay": ["Si117–N131"]}, "outcome": "Two saddles were found on the path.", "values": [{"quantity": "barrier", "definition": "The energy of saddle 2 less that of the adsorbed complex. It's the path's largest rise from a minimum to a later saddle. The path itself starts 0.29 eV above the latter, and no barrier between those two was calculated.", "eV": {"r²SCAN+rVV10": 1.35, "HSE06-D3(BJ)": 1.41, "rev-vdW-DF2": 1.4, "RPBE": 1.44, "ωB97M-V on a cluster": 1.35}, "agreement": "The slab's 3 methods with dispersion span 0.06 eV, or 4% of r²SCAN+rVV10's value.", "zero_point_term_to_add_eV": {"r²SCAN+rVV10": -0.03}}, {"quantity": "saddle's energy from the gas", "definition": "The energy of saddle 2 less that of the reactants apart. It's negative where the saddle lies below the gas's level.", "eV": {"r²SCAN+rVV10": 0.48, "HSE06-D3(BJ)": 0.57, "rev-vdW-DF2": 0.58, "RPBE": 1.51, "ωB97M-V on a cluster": 0.58}, "agreement": "The slab's 3 methods with dispersion agree on the sign, and span 0.10 eV, or 21% of r²SCAN+rVV10's value. RPBE, without dispersion, has the same sign as r²SCAN+rVV10."}, {"quantity": "reverse barrier", "definition": "The energy of saddle 2 less that of the path's end. It's the largest such rise on the way back from the path's end.", "eV": {"r²SCAN+rVV10": 1.81, "HSE06-D3(BJ)": 1.89, "rev-vdW-DF2": 1.73, "RPBE": 2.02, "ωB97M-V on a cluster": 1.89}, "agreement": "The slab's 3 methods with dispersion span 0.16 eV, or 9% of r²SCAN+rVV10's value.", "zero_point_term_to_add_eV": {"r²SCAN+rVV10": -0.12}}, {"quantity": "largest rise", "definition": "Each method's own largest rise from one state to a later one, between the reactants and the products, among the states that it calculated. In r²SCAN+rVV10 it's from the adsorbed complex to saddle 2.", "eV": {"r²SCAN+rVV10": 1.35, "HSE06-D3(BJ)": 1.41, "rev-vdW-DF2": 1.4, "RPBE": 1.51, "ωB97M-V on a cluster": 1.35}, "agreement": "The slab's 3 methods with dispersion span 0.06 eV, or 4% of r²SCAN+rVV10's value.", "zero_point_term_to_add_eV": {"r²SCAN+rVV10": -0.03}}, {"quantity": "adsorption energy", "definition": "The energy of the adsorbed complex less that of the reactants apart. It's negative where the gas binds, before it reacts. Only places near the reacting sites were searched.", "eV": {"r²SCAN+rVV10": -0.87, "HSE06-D3(BJ)": -0.84, "rev-vdW-DF2": -0.81, "RPBE": 0.07, "ωB97M-V on a cluster": -0.78}, "agreement": "The slab's 3 methods with dispersion agree on the sign, and span 0.06 eV, or 7% of r²SCAN+rVV10's value. RPBE, without dispersion, has the opposite sign to r²SCAN+rVV10."}, {"quantity": "reaction energy", "definition": "The energy of the products apart less that of the reactants apart. It's negative where the step releases energy. The surface after was relaxed from this path's end, and may not be in its lowest form.", "eV": {"r²SCAN+rVV10": -0.98, "HSE06-D3(BJ)": -0.98, "rev-vdW-DF2": -0.85, "RPBE": -0.62, "ωB97M-V on a cluster": -0.97}, "agreement": "The slab's 3 methods with dispersion agree on the sign, and span 0.13 eV, or 13% of r²SCAN+rVV10's value. RPBE, without dispersion, has the same sign as r²SCAN+rVV10."}, {"quantity": "reaction energy to the lowest product found", "definition": "The same equation's energy, to the lowest product of a separate search over sites and conformers, which a learned potential proposed and DFT relaxed. No path to that product was calculated. This case's series take this value. Its route or site, before it relaxed: at an OH bonded to one Y, whose proton is passed on by an OH bonded to one Si and one Y. In it O104 is bonded to H116 and Si81; O114 is bonded to Si117 and Y110; H116 is bonded to O104; Si117 is bonded to O114, C118, C122 and C126.", "eV": {"r²SCAN+rVV10": -1.03, "HSE06-D3(BJ)": -1.13, "rev-vdW-DF2": -0.98, "RPBE": -0.84}, "agreement": "The slab's 3 methods with dispersion agree on the sign, and span 0.15 eV, or 15% of r²SCAN+rVV10's value. RPBE, without dispersion, has the same sign as r²SCAN+rVV10."}, {"quantity": "reaction energy before anything leaves", "definition": "The energy of the path's end less that of the reactants apart.", "eV": {"r²SCAN+rVV10": -1.33, "HSE06-D3(BJ)": -1.32, "rev-vdW-DF2": -1.15, "RPBE": -0.51, "ωB97M-V on a cluster": -1.31}, "agreement": "The slab's 3 methods with dispersion agree on the sign, and span 0.18 eV, or 14% of r²SCAN+rVV10's value. RPBE, without dispersion, has the same sign as r²SCAN+rVV10."}, {"quantity": "desorption energy of what leaves", "definition": "The energy of the products apart less that of the path's end. It includes the surface's relaxation afterwards, and no barrier to it was searched for.", "eV": {"r²SCAN+rVV10": 0.35, "HSE06-D3(BJ)": 0.33, "rev-vdW-DF2": 0.3, "RPBE": -0.12, "ωB97M-V on a cluster": 0.35}, "agreement": "The slab's 3 methods with dispersion agree on the sign, and span 0.05 eV, or 14% of r²SCAN+rVV10's value. RPBE, without dispersion, has the opposite sign to r²SCAN+rVV10."}], "rate_constants": {"about": "log₁₀ of rates in s⁻¹ over one saddle at one site, by harmonic transition-state theory. Each takes its method's energies, and r²SCAN+rVV10's quantum vibrations of the atoms that the zero-point terms cover, with those under 50 cm⁻¹ raised to that. The spread is that of the methods with dispersion. It isn't the whole error, since tunnelling, other paths, anharmonic motion and the other atoms' entropy are left out. None is given where a barrier is too low for the theory, or from a molecule that the method binds by under 3kT. They haven't been checked against measurements, and aren't rates of growth or etching.", "tables": [{"of": "From the adsorbed complex over saddle 2. The molecule can desorb instead, so this doesn't rank gases by how readily they react.", "rates": [{"celsius": 100, "log10_per_second": {"r²SCAN+rVV10": -5.8, "HSE06-D3(BJ)": -6.7, "rev-vdW-DF2": -6.5, "RPBE": null, "ωB97M-V on a cluster": -5.9}, "spread_in_decades": 0.9}, {"celsius": 200, "log10_per_second": {"r²SCAN+rVV10": -2.1, "HSE06-D3(BJ)": -2.8, "rev-vdW-DF2": -2.7, "RPBE": null, "ωB97M-V on a cluster": -2.2}, "spread_in_decades": 0.7}, {"celsius": 300, "log10_per_second": {"r²SCAN+rVV10": 0.3, "HSE06-D3(BJ)": -0.3, "rev-vdW-DF2": -0.2, "RPBE": null, "ωB97M-V on a cluster": 0.2}, "spread_in_decades": 0.6}, {"celsius": 400, "log10_per_second": {"r²SCAN+rVV10": 1.9, "HSE06-D3(BJ)": 1.5, "rev-vdW-DF2": 1.6, "RPBE": null, "ωB97M-V on a cluster": 1.9}, "spread_in_decades": 0.4}]}, {"of": "Backwards from the path's end over saddle 2. The molecule can desorb instead, so this doesn't rank gases by how readily they react.", "rates": [{"celsius": 100, "log10_per_second": {"r²SCAN+rVV10": -10.2, "HSE06-D3(BJ)": -11.2, "rev-vdW-DF2": -9.2, "RPBE": null, "ωB97M-V on a cluster": -11.3}, "spread_in_decades": 2.1}, {"celsius": 200, "log10_per_second": {"r²SCAN+rVV10": -5.3, "HSE06-D3(BJ)": -6.1, "rev-vdW-DF2": -4.5, "RPBE": null, "ωB97M-V on a cluster": -6.2}, "spread_in_decades": 1.7}, {"celsius": 300, "log10_per_second": {"r²SCAN+rVV10": -2.1, "HSE06-D3(BJ)": -2.8, "rev-vdW-DF2": -1.5, "RPBE": null, "ωB97M-V on a cluster": -2.8}, "spread_in_decades": 1.3}, {"celsius": 400, "log10_per_second": {"r²SCAN+rVV10": 0.1, "HSE06-D3(BJ)": -0.5, "rev-vdW-DF2": 0.7, "RPBE": null, "ωB97M-V on a cluster": -0.5}, "spread_in_decades": 1.2}]}]}, "notes": ["The search met a form of the surface 0.06 eV below the one that it began from, and energies count from the lower. A state that doesn't share that form may be too high by about as much.", "Where two minima follow each other on the path, the saddle between them wasn't located. They can differ in conformation or in bonding.", "HSE06-D3(BJ)'s exact exchange is on VASP's coarser grid (PRECFOCK = Fast). "], "states": {"about": "All of these are r²SCAN+rVV10's, unless a key names another method. An atom's number is its place in the cell, and a bonded neighbour is any atom within about 1.3 times the sum of the covalent radii, which at a saddle can be a mere contact. Energies count from the surface before the step, with any arriving gas far away. An imaginary wavenumber is from DFT's curvature along a direction that the optimiser's model gave, so its size is roughly a lower limit. Stiff vibrations are the harmonic ones above 1300 cm⁻¹, of the atoms around the reacting bonds alone. A slab's gap and edges are those of the whole thin slab at its k-points, surface states and underside included, so they aren't the material's own. Where a molecule has no bound empty level, its LUMO is a state of its box. The dipole is the whole cell's, and is positive where its positive end is on top. Bader's charges are from VASP's smooth valence density, in basins that critic2 found, and in tests lay up to 0.23 e from those of our DFT code (about 6% of Si's, and 10% of H's). ", "in_order": [{"state": "the surface before the step", "is": "a minimum", "lengths_Å": {"O114–H116": 0.95}, "stiff_vibrations_per_cm": [3931], "bonded_neighbours_Å": {"O114": "H116 0.95, Y110 2.03", "H116": "O114 0.95"}, "bader_charges_e": {"O114": -1.4, "H116": 0.65}, "gap_eV": {"r²SCAN+rVV10": 5.22, "HSE06-D3(BJ)": 6.19}, "band_edges_from_the_vacuum_eV": {"r²SCAN+rVV10": {"highest_filled": -6.7, "lowest_empty": -1.49}, "HSE06-D3(BJ)": {"highest_filled": -7.6, "lowest_empty": -1.41}}, "dipole_e_Å": 0.13}, {"state": "the arriving gas", "is": "a molecule of SiC₅H₁₅N", "lengths_Å": {"Si117–N131": 1.73}, "bonded_neighbours_Å": {"Si117": "N131 1.73, C118 1.87, C122 1.87, C126 1.88", "N131": "C130 1.45, C132 1.45, Si117 1.73"}, "bader_charges_e": {"Si117": 2.87, "N131": -1.52}, "homo_lumo_gap_eV": {"r²SCAN+rVV10": 4.74, "HSE06-D3(BJ)": 5.12}}, {"state": "the adsorbed complex", "is": "a minimum off the path, the lowest that was found with the gas whole, which may lie at another site", "energy_eV": -0.87, "lengths_Å": {"Si117–N131": 1.79, "N131–H115": 1.49, "C132–H115": 2.27}, "stiff_vibrations_per_cm": [3919], "bonded_neighbours_Å": {"H115": "O104 1.09", "Si117": "N131 1.79, C118 1.86, C122 1.86, C126 1.87", "N131": "C132 1.47, C130 1.48, Si117 1.79", "C132": "H136 1.09, H138 1.09, H137 1.10, N131 1.47"}, "bader_charges_e": {"H115": 0.62, "Si117": 2.84, "N131": -1.47, "C132": 0.36, "sum over the atoms from the gas": 0.13}, "gap_eV": {"r²SCAN+rVV10": 5.25, "HSE06-D3(BJ)": 5.93}, "dipole_e_Å": 0.73}, {"state": "the path's start", "is": "a minimum", "energy_eV": -0.58, "lengths_Å": {"H116–N131": 2.36, "Si117–O114": 3.5, "O114–H116": 0.96, "Si117–N131": 1.74}}, {"state": "intermediate 1", "is": "a minimum", "energy_eV": -0.58, "lengths_Å": {"H116–N131": 2.33, "Si117–O114": 3.5, "O114–H116": 0.96, "Si117–N131": 1.74}}, {"state": "saddle 1", "is": "a saddle", "energy_eV": 0.48, "lengths_Å": {"H116–N131": 1.82, "Si117–O114": 1.9, "O114–H116": 0.99, "Si117–N131": 1.88}, "angles_deg": {"O114–H116–N131": 113, "Si117–N131–H116": 73, "H116–O114–Si117": 94, "N131–Si117–O114": 78}, "stiff_vibrations_per_cm": [3339], "bonded_neighbours_Å": {"O114": "H116 0.99, Si117 1.90, Y110 2.17", "H116": "O114 0.99", "Si117": "N131 1.88, C122 1.90, C118 1.92, C126 1.97, O114 1.90", "N131": "C130 1.45, C132 1.46, Si117 1.88"}, "bader_charges_e": {"O114": -1.47, "H116": 0.66, "Si117": 2.89, "N131": -1.45}, "gap_eV": {"r²SCAN+rVV10": 2.99, "HSE06-D3(BJ)": 3.74}, "dipole_e_Å": -0.07}, {"state": "intermediate 2", "is": "a minimum", "energy_eV": 0.45, "lengths_Å": {"H116–N131": 1.9, "Si117–O114": 1.79, "O114–H116": 0.98, "Si117–N131": 1.9}, "other_bonds_since_the_reactants": "Y110–C126 and Y110–H127 formed"}, {"state": "intermediate 3", "is": "a minimum", "energy_eV": 0.45, "lengths_Å": {"H116–N131": 1.94, "Si117–O114": 1.78, "O114–H116": 0.98, "Si117–N131": 1.89}, "other_bonds_since_the_reactants": "Y110–C126 and Y110–H127 formed"}, {"state": "saddle 2", "is": "a saddle", "energy_eV": 0.48, "lengths_Å": {"H116–N131": 1.56, "Si117–O114": 1.77, "O114–H116": 1.05, "Si117–N131": 1.99}, "angles_deg": {"O114–H116–N131": 125, "Si117–N131–H116": 69, "H116–O114–Si117": 88, "N131–Si117–O114": 76}, "imaginary_wavenumber_per_cm": 203, "stiff_vibrations_per_cm": [2434], "bonded_neighbours_Å": {"O114": "H116 1.05, Si117 1.77, Y110 2.18", "H116": "O114 1.05", "Si117": "O114 1.77, C118 1.89, C122 1.90, C126 2.01, N131 1.99", "N131": "C130 1.45, C132 1.46, Si117 1.99"}, "bader_charges_e": {"O114": -1.48, "H116": 0.62, "Si117": 2.9, "N131": -1.4}, "gap_eV": {"r²SCAN+rVV10": 3.06, "HSE06-D3(BJ)": 3.78}, "dipole_e_Å": -0.02, "other_bonds_since_the_reactants": "Y110–C126 formed"}, {"state": "the path's end", "is": "a minimum", "energy_eV": -1.33, "lengths_Å": {"H116–N131": 1.02, "Si117–O114": 1.62, "O114–H116": 2.16, "Si117–N131": 3.8}, "stiff_vibrations_per_cm": [1487, 3456], "bonded_neighbours_Å": {"O114": "Si117 1.62, Y110 2.11", "H116": "N131 1.02", "Si117": "O114 1.62, C118 1.86, C126 1.88, C122 1.88", "N131": "H116 1.02, C130 1.45, C132 1.45"}, "bader_charges_e": {"O114": -1.54, "H116": 0.45, "Si117": 2.91, "N131": -1.18}, "gap_eV": {"r²SCAN+rVV10": 3.97, "HSE06-D3(BJ)": 4.81}, "dipole_e_Å": 0.21}, {"state": "the surface after the step", "is": "a minimum", "lengths_Å": {"Si117–O114": 1.62}, "bonded_neighbours_Å": {"O114": "Si117 1.62, Y110 2.09", "Si117": "O114 1.62, C118 1.86, C126 1.89, C122 1.89"}, "bader_charges_e": {"O114": -1.55, "Si117": 2.91}, "gap_eV": {"r²SCAN+rVV10": 5.29, "HSE06-D3(BJ)": 6.08}, "band_edges_from_the_vacuum_eV": {"r²SCAN+rVV10": {"highest_filled": -6.65, "lowest_empty": -1.36}, "HSE06-D3(BJ)": {"highest_filled": -7.36, "lowest_empty": -1.28}}, "dipole_e_Å": 0.21}, {"state": "the leaving gas", "is": "a molecule of C₂H₇N", "lengths_Å": {"H116–N131": 1.01}, "stiff_vibrations_per_cm": [1473, 3491], "bonded_neighbours_Å": {"H116": "N131 1.01", "N131": "H116 1.01, C130 1.45, C132 1.45"}, "bader_charges_e": {"H116": 0.4, "N131": -1.14}, "homo_lumo_gap_eV": {"r²SCAN+rVV10": 5.13, "HSE06-D3(BJ)": 5.61}}]}, "structures": {"about": "Positions in Å of the reacting groups and the atoms that hold them, with the vacuum along +z. The slab is periodic in its plane, so two bonded atoms may be printed a cell apart. The minima and saddles are r²SCAN+rVV10's.", "the path's start": "Y110 2.25 12.84 14.94; O114 3.13 12.93 16.78; H116 3.59 13.41 17.47; Si117 6.00 14.94 16.65; C118 7.50 16.07 16.55; H119 8.21 15.87 17.36; H120 8.06 15.91 15.62; H121 7.24 17.13 16.63; C122 6.62 13.19 16.46; H123 6.94 13.01 15.42; H124 5.84 12.48 16.74; H125 7.50 12.99 17.09; C126 4.80 15.45 15.32; H127 5.08 15.03 14.34; H128 4.76 16.54 15.18; H129 3.78 15.14 15.55; C130 5.81 14.53 19.38; N131 5.16 15.03 18.17; C132 4.31 16.17 18.46; H133 6.41 13.65 19.15; H134 5.06 14.23 20.12; H135 6.46 15.28 19.85; H136 3.81 16.52 17.55; H137 4.87 17.02 18.89; H138 3.53 15.89 19.18", "saddle 1": "Y110 2.38 12.86 14.81; O114 3.28 12.73 16.79; H116 3.25 12.13 17.57; Si117 4.83 13.66 17.39; C118 5.53 15.17 18.35; H119 5.92 14.92 19.34; H120 6.33 15.65 17.79; H121 4.76 15.93 18.50; C122 6.29 12.61 16.77; H123 6.66 12.96 15.80; H124 6.04 11.54 16.71; H125 7.13 12.67 17.46; C126 4.47 14.81 15.82; H127 4.42 14.32 14.83; H128 5.30 15.51 15.71; H129 3.56 15.43 15.93; C130 5.38 12.17 19.77; N131 4.33 12.70 18.93; C132 3.36 13.41 19.75; H133 6.07 11.55 19.19; H134 4.95 11.54 20.56; H135 5.97 12.95 20.28; H136 2.56 13.83 19.13; H137 3.80 14.24 20.33; H138 2.89 12.72 20.48", "saddle 2": "Y110 2.35 12.87 14.83; O114 3.12 12.52 16.84; H116 3.31 11.79 17.58; Si117 4.56 13.38 17.40; C118 4.71 14.78 18.67; H119 5.20 14.45 19.59; H120 5.27 15.63 18.27; H121 3.72 15.16 18.95; C122 6.21 12.65 16.80; H123 6.59 13.13 15.90; H124 6.14 11.56 16.63; H125 6.98 12.75 17.57; C126 4.34 14.68 15.88; H127 4.40 14.34 14.83; H128 5.21 15.35 15.96; H129 3.46 15.34 15.96; C130 5.37 11.27 19.40; N131 4.27 11.99 18.79; C132 3.32 12.37 19.83; H133 6.01 10.81 18.65; H134 4.99 10.46 20.04; H135 6.00 11.91 20.04; H136 2.48 12.92 19.41; H137 3.77 13.00 20.62; H138 2.91 11.48 20.33", "the path's end": "Y110 2.35 12.89 14.86; O114 3.65 13.51 16.41; H116 3.27 12.10 18.01; Si117 5.05 14.12 16.94; C118 4.94 14.56 18.75; H119 4.79 13.66 19.36; H120 5.85 15.06 19.10; H121 4.09 15.23 18.94; C122 6.45 12.89 16.69; H123 6.80 12.85 15.65; H124 6.15 11.89 17.02; H125 7.33 13.16 17.28; C126 5.49 15.65 15.93; H127 5.54 15.35 14.87; H128 6.46 16.05 16.24; H129 4.72 16.43 16.03; C130 2.65 10.46 17.04; N131 3.11 11.12 18.24; C132 2.14 11.02 19.32; H133 3.38 10.56 16.23; H134 1.65 10.81 16.68; H135 2.53 9.38 17.21; H136 2.48 11.60 20.17; H137 2.05 9.98 19.63; H138 1.13 11.38 19.04"}, "notes_on_the_results": {"doubts": ["On the prepared surface one OH had gained or lost an atom, which the equations don't show.", "One of the potential's lowest adsorbed complexes reacted as DFT relaxed it, by this step or another, so there may be a way with no barrier, or a deeper well before the saddle."]}, "run_times": ["search for the lowest product with the learned potential PET-MAD and D3(BJ), 4 runs (127 to 143 atoms): 456 to 957 s each on 16 vCPUs (AMD EPYC, Intel Xeon).", "first guesses at the step's saddles with the learned potential PET-MAD and D3(BJ), 4 runs (127 to 143 atoms): 355 to 742 s each on 16 vCPUs (AMD EPYC, Intel Xeon).", "relaxations with a learned potential, and not DFT, 5 runs (116 to 138 atoms): 39 to 54 s each on one shared H100.", "checks of the proposed structures with the learned potential PET-MAD and D3(BJ), 5 runs (127 to 143 atoms): 74 to 1,368 s each on 8 vCPUs (AMD EPYC, Intel Xeon).", "search for the step's paths with the learned potential PET-MAD and D3(BJ) (138 atoms): 5,754 s on 16 vCPUs (Intel Xeon).", "searches for saddles and their ends with a learned potential, and not DFT, 3 runs (138 atoms): 47 to 423 s each on one shared H100.", "single points of a molecule or a capped cluster in HSE06-D3(BJ), ωB97M-V, r²SCAN+rVV10, in a triple-zeta basis, in PySCF, 3 runs (10 to 22 atoms): 28 to 214 s each on 8 vCPUs (AMD EPYC, Intel Xeon).", "single points of a molecule or a capped cluster in HSE06-D3(BJ), ωB97M-V, r²SCAN+rVV10, in a triple-zeta basis, in PySCF, 5 runs (32 to 42 atoms): 367 to 757 s each on 16 vCPUs (AMD EPYC, Intel Xeon)."]}